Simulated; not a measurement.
{"formula": "Ti5ZnGa4", "space_group": "P4/mmm", "property": "orbital make-up of the electronic states", "method": {"name": "r²SCAN, with Löwdin's projections of the states", "program": "our DFT code", "known_error": "In our tests on 61 crystals, our DFT code and VASP agreed within 0.05 eV on a centre and 1 point on a share nine times in ten, but another choice of orbitals often changes a share by 10 to 60% of itself, and typically moves a centre by 0.1 eV, or by 0.3 for an early metal's d and 0.7 for a metal's p."}, "notes": ["Our DFT code projects the states on free atoms' orbitals, made orthogonal by Löwdin's method, and our own script averages over energy, so counts and shares are approximate.", "A shell's centre is the mean energy of the middle 80% of its filled states, over all its element's atoms, and its marks are the means around their 10% and 90% points. Its count includes its share of the bonds, so a formally empty shell has one too.", "In our tests against measurement (in arXiv:1505.05245 and arXiv:2007.11150), r²SCAN put the d states of Zn and Cd 1.6 to 3.2 eV too high.", "Energies are from the Fermi level, and states are counted down to −17 eV. A shell may have gaps between its marks, so its centre is a mean and needn't be a level. Weight in a distant band can pull a mark far out, and the centre too.", "Densities of states are of both spins, and are converged to about 5%, except beside narrow peaks and in dips. Those at the Fermi level are averaged over about 0.1 eV, so beside a steep edge they take in its tail.", "The rest of the states lies in shells that aren't named, such as most elements' outer s, or in no orbital, as between the atoms. Most metals' empty p shells aren't projected on, so their neighbours' counts and shares take in part of that weight.", "The remaining notes are on the crystal's structure and ground state.", "A non-collinear magnetic order, of which none was calculated, may be lower.", "r²SCAN can give a metal moments that are too large, or that the real one lacks, and can choose the wrong order."], "caution": "The crystal's structure or ground state is in some doubt; see the notes after the results.", "structure": {"cell": {"a": 2.796, "c": 19.777}, "sites": [["Ti", "1a", 0, 0, 0], ["Ti", "2g", 0, 0, 0.1999], ["Ti", "2g", 0, 0, 0.4009], ["Zn", "1d", 0.5, 0.5, 0.5], ["Ga", "2h", 0.5, 0.5, 0.1], ["Ga", "2h", 0.5, 0.5, 0.2999]], "relaxed_in": "r²SCAN", "starting_structure": "a calculated one from the Alexandria database"}, "values": {"filled_shells": {"Ti 3d": {"electrons_per_atom": 3.0, "centre_eV": -1.59, "lower_mark_eV": -4.5, "upper_mark_eV": -0.3}, "Zn 3d": {"electrons_per_atom": 9.9, "centre_eV": -7.29, "lower_mark_eV": -7.6, "upper_mark_eV": -7.0}, "Ga 4s": {"electrons_per_atom": 1.1, "centre_eV": -7.03, "lower_mark_eV": -9.7, "upper_mark_eV": -3.4}, "Ga 4p": {"electrons_per_atom": 2.4, "centre_eV": -3.3, "lower_mark_eV": -7.7, "upper_mark_eV": -1.1}}, "states_at_the_fermi_level_per_eV_per_atom": 0.51, "mean_states_per_eV_per_atom_in_ranges_from_the_fermi_level": {"−1.5 to 0 eV": 0.67, "−0.3 to 0 eV": 0.59, "0 to 0.3 eV": 0.51, "0 to 1.5 eV": 0.71}, "shares_at_the_fermi_level_percent": {"Ti 3d": 81, "Ga 4p": 11, "Ga 4s": 1, "the rest": 7}, "states_at_the_fermi_level_per_eV_per_atom_of_its_element": {"Ti 3d": 0.83, "Zn 3d": 0.013, "Ga 4s": 0.011, "Ga 4p": 0.14}}, "ground_state": {"method": "r²SCAN", "program": "our DFT code", "energy_above_hull_meV_per_atom": 15, "magnetic_order": "antiferromagnetic", "kind_of_order_is_decided_in_this_method": false}, "notes_on_the_results": {"notes": ["Within 1.5 eV of the Fermi level the density of states, per eV and atom and averaged over about 0.1 eV, is highest (1.08) at the upper end of that range. Within 1.5 eV of the Fermi level it is lowest (0.50) at +0.15 eV.", "The remaining notes are on the crystal's structure and ground state.", "The magnetic order is undecided, since the lowest states are too close to rank with confidence."]}, "run_times": {"this_property": ["Our DFT code, r²SCAN single point with density of states, 3 runs (20 atoms, 1,587-point k-mesh for the density of states, spin-polarised): from 72 s (507 k-points) to 3.5 min (1,083 k-points) on 16 vCPUs (AMD EPYC), summing to 7.1 min."]}}